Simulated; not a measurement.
{"formula": "V3Pt", "space_group": "Pm-3n", "property": "Bader charges", "method": {"name": "r²SCAN, with Bader's analysis of the density", "program": "our DFT code", "known_error": "In our tests on over 100 crystals, our DFT code's and VASP's mean charges of an element differed by 0.01 e in the median, and by about 0.3 e at most, in perchlorates, where our DFT code's match a calculation with all the electrons."}, "notes": ["A Bader charge is not an oxidation state: in a salt it's usually smaller, and in an alloy it also counts how the atoms share the space.", "Our own script averages the atoms' charges, and gives any maximum of the density on a bond between two like atoms of a non-metal or metalloid to those atoms.", "Electrons between the atoms, as in an electride, count as an atom's unless the density has a maximum there.", "The values leave out spin–orbit coupling.", "The remaining notes are on the crystal's structure and ground state.", "r²SCAN can give a metal moments that are too large, or that the real one lacks, and can choose the wrong order."], "structure": {"cell": {"a": 4.794}, "sites": [["V", "6c", 0.25, 0, 0.5], ["Pt", "2a", 0, 0, 0]], "relaxed_in": "r²SCAN", "starting_structure": "a measured one from the Crystallography Open Database"}, "values": {"mean_charges_e": {"V": 0.77, "Pt": -2.31}, "mean_basin_volumes_Å3": {"V": 10.8, "Pt": 22.6}}, "ground_state": {"method": "r²SCAN", "program": "our DFT code", "energy_above_hull_meV_per_atom": 0, "magnetic_order": "antiferromagnetic"}, "run_times": {"this_property": ["Our DFT code, r²SCAN single point with Bader charges (8 atoms, 864 k-points, spin-polarised): 49 s on 16 vCPUs (AMD EPYC)."]}}